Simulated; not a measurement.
{"formula": "RbEuSiS4", "space_group": "P2_12_12_1", "property": "band gap", "method": {"name": "HSE06, without phonons or spin–orbit coupling", "program": "dft", "known_error": "We have no test on trivalent europium, whose empty 4f level may set the gap, and in our tests on three chalcogenides of divalent europium, whose gaps start from 4f levels, HSE06 was 1 to 1.5 eV narrower than the measured gap."}, "notes": ["The least direct gap is taken within one spin.", "HSE06's band edges were sought on its k-mesh, at points where the ground state's bands lie at or near their edges, and where its own levels pointed to a narrower gap. So a place that symmetry doesn't fix is usually taken from those bands, and is only rough.", "HSE06 with spin–orbit coupling isn't set up here for magnets.", "Spin–orbit coupling, which is left out, splits a partly filled f shell, and may change this gap markedly.", "Coordinates of k are in the reciprocal axes of the conventional cell.", "The remaining notes are on the crystal's structure and ground state.", "r²SCAN can make the volume of a compound of divalent Eu 5% too small. It also binds trivalent Eu too weakly, by about 0.6 eV for each Eu atom beyond its usual error, in our test against measurement."], "caution": "The crystal's structure or ground state is in some doubt; see the notes after the results.", "structure": {"cell": {"a": 6.486, "b": 6.684, "c": 16.856}, "sites": [["Rb", "4a", 0.0253, 0.0064, 0.0329], ["Eu", "4a", 0.2122, 0.0327, 0.7764], ["Si", "4a", 0.2141, 0.5143, 0.1612], ["S", "4a", 0.0418, 0.0147, 0.4153], ["S", "4a", 0.0687, 0.2544, 0.6392], ["S", "4a", 0.1113, 0.7527, 0.6484], ["S", "4a", 0.1129, 0.5611, 0.2797]], "relaxed_in": "r²SCAN+rVV10", "starting_structure": "a calculated one from the Materials Project"}, "values": {"band_gap_eV": 1.02, "gap_type": "indirect, but nearly direct", "valence_top_at": "Γ", "conduction_bottom_at": "near k = (0, 0.33, 0)", "least_direct_gap_eV": 1.04, "least_direct_gap_at": "Γ", "band_gap_with_spin_orbit_eV": null}, "ground_state": {"method": "r²SCAN+rVV10", "program": "dft", "energy_above_hull_meV_per_atom": 0, "band_gap_eV": 0.0, "magnetic_order": "ferromagnetic", "kind_of_order_is_decided_in_this_method": false}, "notes_on_the_results": {"notes": ["Both edges belong to the majority spin.", "The structure was relaxed as a metal's, since r²SCAN+rVV10 leaves it no gap.", "The remaining notes are on the crystal's structure and ground state.", "Learned potentials relaxed some other structures of this formula and put them higher, and DFT didn't calculate them, so one may still be lower.", "Its Eu has a moment of about 6 μB, which marks it as trivalent, or nearly so. The real trivalent ion has no moment in its ground state, since its orbital moment, which is left out here, cancels its spin. r²SCAN+rVV10 also puts its one empty majority-spin 4f level at or just above the Fermi level, which closes any real gap or makes it far too narrow.", "The magnetic order is undecided, since the lowest states are too close to rank with confidence.", "r²SCAN puts europium's filled 4f states too high, which often closes a gap, and then makes its magnetic order unreliable. In that functional the crystal's electrons nearly fill whole bands, so the real one may well be a semiconductor.", "r²SCAN+rVV10 can choose the wrong magnetic order in a metal."]}, "run_times": {"this_property": ["HSE06 single point with band energies (28 atoms, 18 k-points, bands at 7 k-points, spin-polarised): 2.1 min on 32 vCPUs (AMD EPYC)."]}}